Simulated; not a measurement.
{"formula": "WTeO6", "space_group": "R-3", "property": "surface energy and band edges", "of": {"face": "(0 1 -1 2)", "termination": "half a plane of O, with 2 O at 1.44 Å and WTe at 1.82 Å beneath it as cut"}, "method": {"name": "r²SCAN on a slab, with HSE06 for the band edges that are marked so", "program": "dft", "known_error": "In our tests on ten faces, ionisation energies were on average 0.4 eV off in HSE06 and 0.8 in r²SCAN, and up to 1.1 and 1.7 too low (MgO), and seven faces' affinities 0.3 and 0.4 eV off on average, and up to 0.9 and 1.2; the surface energy is untested."}, "notes": ["The band edges are the crystal's own, and leave out the face's states in the gap.", "The cut leaves half of one plane on each side, and a face that ends in a whole plane can have very different values.", "The cut breaks 7.5 Te–O (1.90 Å) bonds per nm², for the two new faces together.", "The slab is bare and stoichiometric. A learned potential (PET-OMat) chose its cut and starting positions, from which r²SCAN relaxed it, with its middle held. A reconstruction may have been missed.", "The values leave out spin–orbit coupling.", "The remaining notes are on the crystal's structure and ground state.", "The gap in r²SCAN is typically 20 to 30% too narrow, by our tests."], "values": {"surface_energy_J_per_m2": 0.99, "ionisation_energy_eV": 8.68, "electron_affinity_eV": 6.25, "ionisation_energy_hse06_eV": 9.42, "electron_affinity_hse06_eV": 6.03, "gap_at_face_eV": 1.72, "filled_surface_states_above_valence_top_eV": 0.14, "empty_surface_states_below_conduction_bottom_eV": 0.56, "tensile_surface_stress_averaged_over_directions_N_per_m": 1.0, "outer_atoms_move_out_from_slab_middle_A": {"O": 0.05}}, "structure": {"cell": {"a": 5.069, "c": 13.114}, "sites": [["W", "3a", 0, 0, 0], ["Te", "3b", 0, 0, 0.5], ["O", "18f", 0.0003, 0.3964, 0.2504]], "relaxed_in": "r²SCAN", "starting_structure": "a calculated one from the Alexandria database", "slab": {"atoms": 40, "thickness_A": 18.2, "surface_cell": {"a": 5.07, "b": 5.26, "gamma": 90.0}}}, "ground_state": {"method": "r²SCAN", "program": "dft", "energy_above_hull_meV_per_atom": 22, "magnetic_order": "none"}, "run_times": {"this_property": ["The learned potential PET-OMat, first guess at the structure, which DFT may not use (8 atoms): 8 s on 4 vCPUs (AMD EPYC).", "The learned potential PET-OMat, screening and relaxations of candidate slabs, 3 runs (at most 128 atoms): from 77 s (1 face) to 12 min (13 faces) on 16 vCPUs, summing to 15 min.", "r²SCAN relaxation in a fixed cell, 6 runs (cell with vacuum): from 20 s (24 atoms, 16 k-points, 9 steps) to 94 s (88 atoms, 8 k-points, 8 steps) on 16 vCPUs, summing to 4.7 min.", "r²SCAN single point, 7 runs (cell with vacuum): from 12 s (56 atoms, 3 k-points) to 65 s (48 atoms, 12 k-points) on 16 vCPUs (Intel Xeon), summing to 3.5 min.", "r²SCAN single point, 5 runs: from 6 s (8 atoms, 112 k-points) to 22 s (24 atoms, 16 k-points, cell with vacuum) on 4 vCPUs (Intel Xeon), summing to 71 s.", "r²SCAN single point with band energies, 3 runs (cell with vacuum): from 42 s (40 atoms, 16 k-points, bands at 38 k-points) to 2.1 min (88 atoms, 8 k-points, bands at 22 k-points) on 16 vCPUs (Intel Xeon), summing to 4.2 min.", "r²SCAN single point with band energies, 2 runs (8 atoms, bands at 1 k-point): 5 s (98 k-points) and 5 s (4×4×4 k-mesh) on 4 vCPUs (Intel Xeon).", "HSE06 single point with band energies (8 atoms, 98 k-points, bands at 1 k-point): 14 s on 16 vCPUs (Intel Xeon).", "HSE06 single point, 3 runs (cell with vacuum): from 15 s (24 atoms, 9 k-points) to 66 s (56 atoms, 3 k-points) on 16 vCPUs, summing to 2.0 min.", "Together these used 8.1 vCPU-hours.", "These runs were for 3 cuts of its faces together."]}}